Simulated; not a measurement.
{"formula": "In4As3P", "space_group": "Pmm2", "property": "barrier to an ion's migration", "of": {"ion": "In", "charge": 3, "mechanism": "interstitial", "path": "the easiest"}, "method": {"name": "r²SCAN+rVV10 in a supercell, on paths from nudged elastic bands in the learned potential PET-MAD", "program": "The DFT code, with UPET 0.3.1 and ASE 3.30 for the paths", "known_error": "For insulators' own interstitials we have compared only four barriers with measurements, and plain r²SCAN was 0.2 to 0.4 eV too low for F in three fluorites, and 0.06 for Ag in AgBr."}, "notes": ["Within one search, any second potential only recalculates the energies, with no atom moved, and its figures aren't given here."], "caution": "The crystal's structure or ground state is in some doubt; see the notes after the results.", "values": {"barrier_eV": null}, "structure": {"cell": {"a": 4.264, "b": 8.531, "c": 6.032}, "sites": [["In", "1a", 0, 0, 0], ["In", "1b", 0, 0.5, 0.0151], ["In", "2h", 0.5, 0.2559, 0.4998], ["As", "1c", 0.5, 0, 0.2544], ["As", "2g", 0, 0.2536, 0.7538], ["P", "1d", 0.5, 0.5, 0.2532]], "relaxed_in": "r²SCAN+rVV10", "starting_structure": "a calculated one from the Materials Project"}, "ground_state": {"method": "r²SCAN+rVV10", "program": "dft", "energy_above_hull_meV_per_atom": 2, "magnetic_order": "none"}, "notes_on_the_results": {"notes": ["No barrier is given, since with the charge of In as a simple ion, the supercell of one of the interstitial's forms has no gap left, so either that isn't its charge or the supercell is too small.", "The search ran in the learned potential PET-MAD, in a supercell of 48 atoms that repeats every 10.4 Å, with the crystal's lattice held. The interstitial is made by adding In³⁺, against a uniform background charge. A real interstitial may take a lower charge than that.", "As the potential relaxes it in this supercell, without DFT, the interstitial can rest in several forms. Form A is at (0.00, 0.00, 0.50), with 4 As at 2.71 Å and 6 In at 3.15 to 3.19 Å. Form B, which is 0.08 eV higher, is at (0.50, 0.25, 0.00), with 1 P at 2.65 Å and 3 As at 2.71 Å. Form C, which is 0.13 eV higher, is at (0.50, 0.00, 0.75), with 4 In at 2.88 Å and 6 As at 3.03 to 3.07 Å. Form D, which is 0.17 eV higher, is at (0.00, 0.50, 0.50), with 2 P at 2.66 Å and 2 As at 2.69 Å. In r²SCAN+rVV10, form A is the lowest, and form B is 0.11 eV higher, form D is 0.22 eV higher and form C is 0.58 eV higher.", "Energies are counted from the interstitial's lowest form, and the potential's values, in the same supercell, are in brackets. Those values, all of the potential's other figures below and the lengths of the hops come from structures that the potential relaxed and DFT didn't. The interstitial's hop calculated in r²SCAN+rVV10 is one from form A to form C, of 2.58 Å along ⟨201⟩, with its saddle at 0.77 eV (0.88).", "The potential's own energies, on structures that it relaxed and DFT didn't, give 0.88 eV in this supercell. Taken as they stand, DFT's give a path along a at 0.77 eV. That figure fails a check, so it may be far off, and doesn't count as a value.", "The potential's own figures are also in doubt, since the interstitial's forms shift against each other by 0.16 eV between supercells of 48 and 288 atoms.", "The remaining notes are on the crystal's structure and ground state.", "In r²SCAN+rVV10, a gap as narrow as this crystal's is often half the real one, or less."]}, "run_times": {"this_property": ["The learned potential PET-MAD, relaxations and nudged elastic bands for an interstitial's hops, then single points of the smaller cell in PET-OMat (49 atoms, at least 34 paths, minima and saddles relaxed again with 289 atoms): 30 min on 16 vCPUs (Intel Xeon).", "The learned potential PET-MAD, finite-difference Hessian to precondition DFT's steps, 5 runs (49 atoms): 45 to 52 s each on 4 vCPUs (AMD EPYC), summing to 4.0 min.", "r²SCAN+rVV10 single point, 16 runs (49 atoms, 4 k-points, charged cell): 25 to 43 s each on 4 vCPUs (AMD EPYC), summing to 8.8 min.", "r²SCAN+rVV10 single point (49 atoms, 4 k-points, charged cell): 16 s on 16 vCPUs (AMD EPYC).", "Together these used 8.8 vCPU-hours."]}}